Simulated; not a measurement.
{"material": "amorphous Ge₁₂Sb₁₁Te₅₀Se₂₇", "family": "selector and phase-change alloys", "design": {"base": "Te", "second": "Sb", "second_percent": 11, "third": "Se", "third_percent": 27, "fourth": "Ge", "fourth_percent": 12}, "nominal_atomic_percent": {"Ge": 12.0, "Sb": 11.0, "Se": 27.0, "Te": 50.0}, "method": "One cell of this glass, which learned potentials quenched from the melt and DFT then relaxed. One cell's values scatter about the glass's. The melts were cooled under a load, which was chosen to bring six trial glasses near their measured densities. So fast a quench leaves more disorder than a real glass has, and the composition may really crystallise or unmix. VASP then calculated the cells in r²SCAN+rVV10 at one k-point, without spin. A cell counts as relaxed if no force is over 0.15 eV/Å. A learned potential proposes how the ions follow a strain or a field, and directions in which it slides are pinned. That can leave one cell's modulus a fifth too high. The moduli are Voigt's averages, an upper bound. Neighbours are counted within 0.4 Å of the sum of their covalent radii but not across four-membered rings, and their means are over the atoms. The mean bond length averages each kind of bond's median. The formation energy is from the elements' crystals and molecules, whose runs had their own cutoff and k-meshes, with no correction. The electrons' responses are plain r²SCAN's. The spectrum is of independent electrons on a finer mesh, with the empty bands raised by HSE06's shift. Tauc's line is fitted where α is 100,000 to 400,000 per cm. The index is at 1550 nm, from that spectrum alone. The index leaves out the defects' absorption, below the Tauc gap or under 0.25 eV in r²SCAN. A nearly gapless cell's index can be a fifth from the others'.", "check_against_measurements": {"summary": "Against measurements on chalcogenide films and glasses, this method's mean error, and its root-mean-square error in a change, were: density 3% low and 4% (32 cases, and 1 with no value); Young's modulus 14% low and 20% (32 cases); index 7% high and 11% (18 cases); dielectric constant κ 4% high and 24% (8 cases, and 2 with no value); Tauc gap 22% low and 29% (27 cases). Over amorphous materials of all sorts, they were 1% high and 2% for 50 bond lengths, and 1% high and 13% for 53 coordination numbers. Between like materials the Tauc gap did no better than predicting no change. There were too few cases to judge dielectric constant κ. No formation energy or thermal conductivity was compared.", "properties": {"density": {"bar": "met", "least_change_taken_as_resolved": "10%"}, "Young's modulus": {"bar": "missed, with an error in a change of 20%, against a bar of 13% and 44% for predicting no change", "least_change_taken_as_resolved": "22%"}, "refractive index": {"bar": "missed, with an error in a change of 11%, against a bar of 3.5% and 22% for predicting no change", "least_change_taken_as_resolved": "13%"}, "mean bond length": {"bar": "missed, with an error in a change of 2.7% among films, against a bar of 2% and 22% for predicting no change", "least_change_taken_as_resolved": "4%"}, "mean coordination number": {"bar": "missed, with an error in a change of 13% (15% among films), against a bar of 10% and 69% for predicting no change", "least_change_taken_as_resolved": "17%"}}, "failed": {"Tauc gap, between like materials": "an error in a change of 29%, against a bar of 9% and 24% for predicting no change"}}, "atoms_in_the_cell": {"Ge": 12, "Sb": 10, "Se": 26, "Te": 48}, "density_g_per_cm3": 5.212, "youngs_modulus_gpa": 16.686, "mean_coordination": 2.521, "mean_bond_length_angstrom": 2.659, "formation_energy_ev_per_atom": -0.024, "static_dielectric_constant": 23.759, "refractive_index": 3.822, "tauc_gap_ev": 0.808, "bulk_modulus_gpa": 14.637, "shear_modulus_gpa": 6.369, "electronic_dielectric_constant": 13.871, "hse06_gap_between_levels_at_gamma_ev": 1.043, "failures": [], "structure_from_the_learned_potential": {"cubic_cell_side_angstrom": 14.731, "positions_angstrom": {"Ge": [[10.54, 0.616, 4.971], [13.407, 13.516, 6.654], [9.435, 1.403, 14.303], [7.451, 8.992, 1.828], [3.446, 7.005, 14.437], [10.828, 4.08, 3.609], [14.197, 2.827, 11.093], [2.727, 4.011, 5.188], [2.195, 12.806, 8.313], [12.291, 0.017, 9.938], [8.763, 10.804, 14.42], [6.021, 3.19, 4.759]], "Sb": [[2.303, 9.89, 11.186], [1.828, 11.013, 0.533], [8.543, 5.992, 5.887], [11.754, 7.983, 0.431], [2.36, 0.097, 14.576], [3.163, 12.789, 4.463], [6.539, 14.451, 13.809], [11.975, 4.057, 14.429], [6.785, 14.642, 7.218], [0.095, 6.245, 12.579]], "Se": [[11.365, 4.116, 5.966], [0.334, 4.713, 9.906], [14.478, 0.922, 9.725], [1.024, 10.899, 8.991], [10.858, 11.559, 0.49], [8.71, 5.093, 3.334], [14.168, 8.437, 11.236], [4.148, 12.412, 6.932], [12.555, 0.946, 6.202], [8.119, 1.178, 12.342], [12.387, 12.722, 8.643], [0.613, 2.776, 13.12], [2.676, 6.266, 12.321], [6.29, 4.911, 6.483], [3.528, 12.933, 1.18], [4.073, 2.331, 6.152], [10.836, 1.773, 2.902], [8.968, 9.379, 3.675], [0.963, 14.175, 6.763], [8.164, 0.126, 1.113], [7.025, 11.291, 1.197], [2.132, 5.803, 6.656], [8.158, 11.688, 12.342], [2.729, 14.243, 10.16], [11.588, 6.343, 13.177], [9.443, 3.745, 0.097]], "Te": [[5.286, 14.083, 10.233], [10.102, 12.832, 4.425], [11.068, 9.59, 6.647], [2.58, 3.52, 9.318], [11.534, 13.582, 12.158], [13.1, 11.943, 4.61], [1.23, 11.993, 12.685], [6.114, 4.893, 11.498], [5.563, 14.316, 3.703], [14.355, 7.481, 5.36], [3.25, 2.561, 11.875], [13.85, 4.721, 6.478], [3.949, 4.47, 2.948], [14.19, 12.927, 0.719], [0.837, 10.234, 4.844], [1.798, 6.409, 1.675], [7.267, 8.514, 5.373], [0.047, 8.141, 0.128], [7.298, 12.721, 5.143], [8.704, 8.182, 14.387], [10.587, 1.912, 9.222], [5.748, 5.819, 0.13], [11.801, 8.01, 4.462], [5.545, 7.982, 10.91], [4.264, 9.37, 7.561], [9.866, 10.362, 10.887], [3.982, 6.832, 8.814], [1.255, 1.813, 1.851], [4.959, 10.719, 10.319], [14.21, 7.905, 8.656], [12.115, 10.215, 13.391], [11.671, 3.553, 11.204], [8.601, 1.886, 6.238], [14.543, 14.371, 2.988], [8.21, 10.914, 8.667], [11.309, 7.705, 8.608], [4.1, 9.476, 14.052], [8.644, 5.553, 10.699], [4.498, 10.484, 3.484], [5.602, 2.309, 10.121], [8.131, 7.413, 8.697], [4.721, 1.7, 0.016], [3.234, 8.495, 4.978], [5.797, 7.075, 2.626], [12.709, 5.283, 2.262], [0.386, 2.95, 4.673], [8.591, 13.676, 9.157], [11.952, 0.605, 14.206]]}}, "structure_relaxed_by_dft": {"cubic_cell_side_angstrom": 14.844, "positions_angstrom": {"Ge": [[10.819, 0.591, 5.053], [13.75, 13.642, 7.107], [9.504, 1.515, 14.603], [7.522, 8.982, 1.626], [3.386, 6.99, 14.301], [11.04, 4.132, 3.701], [14.273, 2.845, 11.536], [2.745, 3.794, 4.94], [2.547, 12.91, 8.454], [12.706, 14.805, 10.36], [8.669, 10.981, 14.391], [6.055, 2.992, 4.404]], "Sb": [[2.421, 10.139, 11.453], [1.539, 11.218, 0.643], [8.508, 5.99, 5.796], [11.477, 8.185, 0.336], [2.237, 0.136, 14.596], [3.265, 12.834, 4.762], [6.557, 14.675, 14.105], [12.084, 4.257, 14.689], [7.114, 14.733, 7.001], [14.774, 6.586, 12.581]], "Se": [[11.5, 4.292, 6.05], [0.053, 4.454, 9.896], [0.05, 0.62, 11.002], [1.354, 11.007, 9.108], [10.714, 11.578, 0.57], [8.846, 5.039, 3.379], [14.113, 8.846, 11.365], [4.446, 12.455, 7.092], [12.753, 0.91, 6.507], [8.146, 1.289, 12.648], [12.85, 12.783, 9.117], [0.951, 3.365, 13.346], [2.533, 6.572, 12.121], [6.398, 4.609, 6.278], [3.256, 13.132, 1.218], [4.079, 2.108, 5.86], [11.4, 1.835, 3.055], [9.146, 9.265, 3.328], [1.166, 14.443, 7.168], [8.106, 0.372, 1.313], [6.916, 11.299, 1.083], [2.175, 5.673, 6.434], [8.275, 12.039, 12.345], [3.178, 14.109, 10.475], [11.606, 6.414, 13.275], [9.576, 3.853, 0.292]], "Te": [[5.651, 14.728, 10.396], [10.556, 12.87, 4.519], [10.75, 9.491, 6.755], [2.29, 3.295, 9.32], [11.336, 13.829, 12.345], [13.326, 12.042, 5.12], [0.96, 12.089, 12.867], [5.973, 4.472, 11.27], [5.568, 14.276, 3.589], [14.432, 7.655, 5.469], [3.119, 2.71, 12.053], [13.991, 4.795, 6.449], [3.998, 4.335, 2.76], [13.955, 12.708, 1.247], [1.093, 10.342, 5.048], [1.773, 6.297, 1.412], [7.208, 8.496, 5.068], [14.808, 8.121, 0.152], [7.564, 12.868, 4.89], [8.7, 8.355, 14.137], [11.656, 1.991, 9.076], [5.663, 5.746, 14.656], [11.907, 8.162, 4.533], [5.783, 8.776, 11.927], [4.947, 8.285, 7.184], [9.917, 10.639, 10.875], [3.708, 5.841, 8.465], [0.688, 1.697, 1.637], [4.975, 11.248, 10.927], [14.01, 8.152, 8.853], [12.115, 10.455, 13.559], [11.684, 3.259, 11.611], [8.777, 1.949, 5.988], [14.747, 14.369, 3.27], [8.354, 11.187, 8.65], [11.318, 7.565, 8.602], [4.114, 9.482, 14.311], [8.255, 5.671, 10.236], [4.609, 10.669, 3.527], [5.541, 2.49, 9.282], [7.158, 8.034, 9.268], [4.565, 1.773, 0.02], [3.262, 8.55, 4.736], [5.898, 7.04, 2.36], [12.747, 5.534, 2.314], [0.282, 3.096, 4.376], [9.165, 13.89, 8.712], [11.928, 0.467, 14.557]]}}, "run_times": ["melt and quench on a learned NEP in LAMMPS, and an anneal on PET-MAD-S 1.6, 6 runs (96 to 102 atoms): 849 to 1,585 s each on 4 vCPUs (AMD EPYC).", "r²SCAN+rVV10 relaxation in VASP, 6 runs (96 to 102 atoms): 719 to 2,515 s each on 16 vCPUs (AMD EPYC, Intel Xeon).", "r²SCAN response to a field in VASP, 2 runs (96 to 102 atoms): 2,792 to 3,506 s each on 16 vCPUs (AMD EPYC, Intel Xeon).", "r²SCAN+rVV10 force constants in VASP, 2 runs (96 to 102 atoms): 700 to 731 s each on 16 vCPUs (AMD EPYC, Intel Xeon).", "r²SCAN+rVV10 elastic constants in VASP, 6 runs (96 to 102 atoms): 1,008 to 1,611 s each on 16 vCPUs (AMD EPYC, Intel Xeon).", "HSE06 levels in VASP, 4 runs (96 to 102 atoms): 191 to 362 s each on 16 vCPUs (AMD EPYC, Intel Xeon).", "r²SCAN optical spectrum in VASP, 4 runs (96 to 102 atoms): 758 to 1,196 s each on 16 vCPUs (AMD EPYC).", "r²SCAN response to a field in VASP, with no result, 2 runs: 133 to 227 s each on 16 vCPUs (AMD EPYC)."]}